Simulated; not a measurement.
{"formula": "NaGeWO5", "space_group": "C2/c", "property": "band gap", "method": {"name": "HSE06, without phonons or spin–orbit coupling", "program": "dft", "known_error": "In our one test on a magnet of a 4d or 5d metal HSE06's gap was about 2 eV wider than the measured one, and in 44 magnetic insulators of 3d metals it missed by 0.7 eV on average."}, "notes": ["Whether the gap is direct is judged in the zone of the magnetic cell, which is twice as large as the crystal's primitive cell and folds its bands.", "Spin–orbit coupling, which is left out, may change this gap.", "An atomic sphere holds only a third to three quarters of a 4d or 5d ion's spin.", "The remaining notes are on the crystal's structure and ground state.", "The gap in r²SCAN+U may be too narrow, but a U on Mo or W can also open a gap in a crystal that is really a metal.", "The magnetic orders were compared without spin–orbit coupling, which is strong on W, and can change which is lowest.", "r²SCAN+U can choose the wrong magnetic order, or give one to a crystal that really has none.", "A U can give moments to a compound with one d electron that really has none, as it does the metal SrVO₃, and VO₂, whose ions really pair."], "caution": "Some of these results are doubtful; see the notes after them.", "values": {"band_gap_eV": 0.96, "gap_type": "indirect", "least_direct_gap_eV": 1.38, "band_gap_with_spin_orbit_eV": null, "sizes_of_the_largest_moments_within_atomic_spheres_μB": {"W": 0.43}}, "structure": {"cell": {"a": 6.788, "b": 8.934, "c": 7.372, "beta": 114.51}, "sites": [["Na", "4e", 0, 0.3265, 0.25], ["Ge", "4e", 0, 0.6861, 0.25], ["W", "4a", 0, 0, 0], ["O", "4e", 0, 0.0603, 0.25], ["O", "8f", 0.1009, 0.2058, 0.6089], ["O", "8f", 0.196, 0.4379, 0.9065]], "relaxed_in": "r²SCAN+U (U = 3 eV on W)", "starting_structure": "a calculated one from the Alexandria database"}, "ground_state": {"method": "r²SCAN+U", "program": "dft", "energy_above_hull_meV_per_atom": 14, "band_gap_eV": 1.22, "band_gap_with_spin_orbit_eV": 1.16, "magnetic_order": "antiferromagnetic"}, "notes_on_the_results": {"notes": ["HSE06 can hold up moments and open a false gap in a compound of a 4d or 5d metal that is really a metal, as many ruthenates and molybdates are.", "HSE06 with spin–orbit coupling isn't set up here for magnets. The change that the coupling makes in r²SCAN+U would leave a gap of 0.90 eV, but what it does to this partly filled shell there needn't hold in HSE06."]}, "run_times": {"this_property": ["HSE06 single point with band energies, 2 runs (32 atoms, 3×3×3 k-mesh, bands at 8 k-points, spin-polarised): 83 s to 3.4 min each on 16 vCPUs.", "PBEsol+U single point, 2 runs (32 atoms, 8 k-points, spin-polarised): 14 to 20 s each on 4 vCPUs (Intel Xeon).", "PBEsol+U search for the lowest filling of the orbitals (32 atoms, 8 k-points, spin-polarised, light settings): 2.5 min on 4 vCPUs (Intel Xeon).", "Together these used 88 vCPU-minutes."]}}